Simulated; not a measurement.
{"material": "amorphous SiO₂/largely crystalline HfO₂ with an oxide layer of 75% Ga and 25% Te", "family": "dipole layers between amorphous silica and largely crystalline hafnia", "design": {"dopant": "Te", "codopant": "Ga", "share": 75}, "added_cations_1e14_per_cm2": {"Ga": 5.44, "Te": 1.81}, "method": "Learned potentials made this structure. NEP89 quenched the two films, and PET-MAD relaxed them, and then, with every mass set to 25 u, melted the middle of the stack at 5000 K, held it at 3200 K for 4.5 ps, cooled it to 1400 K in 9 ps and then to 100 K, and relaxed it. r²SCAN at 500 eV (PAW, Γ point, dipole correction) then relaxed it for up to 12 steps, towards 0.12 eV/Å. Atoms tagged 0 stayed where the potentials put them, and those tagged 2 moved as one body. The undoped stacks' and crystalline oxides' values were calculated beforehand in the DFT code, with the same PAW files. A threshold shift is the vacuum step of a blank, which is the same stack with a layer of HfO₂, less this stack's.", "check_against_measurements": "This method missed its check: for six elements, differences between mean shifts were 0.32 V off, where 0.25 was allowed and predicting no change gives 0.44. That supports a large change's direction, and not its size. The other quantities are unchecked. No measured shift was compared for Ga. No measured shift was compared for Te.", "limits": "There is no silicon channel, gate metal or fixed charge, and the layer was put at the interface by hand. The potentials have no explicit long-range electrostatics. PET-MAD's energies favour large dipoles more than r²SCAN's do, so it probably exaggerates differences between layers. The slab's free faces can set its gap. The melt's height is fixed by an assumed volume for each oxide, which the added thickness mostly repeats.", "note": "This is one small glass. Its step scatters from glass to glass by 0.6 to 1.2 V, depending on the layer, so only the mean of many is a prediction. A state's shares are as the DFT code divides it among the atoms, and another division would give other shares.", "zero_of_the_shifts": "The blank only adds HfO₂ to HfO₂, which should shift nothing, yet its vacuum step lies 0.26 ± 0.05 V from that of the stack with no layer, for an unknown cause. So the zero of these shifts is unsure by about that much, and those from the blank were mostly more negative than the measured ones. This layer's mean shift is negative from the blank and positive from the stack with no layer, so the calculation doesn't show which way it moves a threshold.", "threshold_shift_of_all_cells_V": {"mean": -0.071, "standard_error": 0.067, "cells": 128, "mean_from_the_stack_with_no_layer": 0.193}, "r2SCAN": {"vacuum_step_hafnia_less_silica_eV": -2.444, "slab_gap_eV": 3.082, "highest_filled_state_shares": {"O": 0.95, "Si": 0.03, "Hf": 0.0, "Te": 0.0, "Ga": 0.01}, "lowest_empty_state_shares": {"O": 0.46, "Si": 0.0, "Hf": 0.06, "Te": 0.4, "Ga": 0.08}, "threshold_shift_V": 1.029, "largest_force_left_eV_per_angstrom": 0.053, "dopants": {"Ga": {"effective_coordination_number": 3.94, "oxygen_bond_angstrom": 1.852, "share_of_its_oxygens_on_Si": 0.52, "share_of_its_oxygens_on_Hf": 0.48}, "Te": {"effective_coordination_number": 2.96, "oxygen_bond_angstrom": 1.891, "share_of_its_oxygens_on_Si": 0.0, "share_of_its_oxygens_on_Hf": 0.83}}, "Si_O_Si_bridges": 41, "oxygens_on_one_Si": 14, "O_O_bonds": 0}, "structure_from_the_learned_potentials": {"cell_angstrom": [10.5, 10.5, 29.0], "elements": "O O O O O Si Si O Si Si Si O Si Si O O O Si O Si Si O O Si Si Si O O O O O Si O O O O O O O O Si O O O Si O O O O O O O O Si O O O Si Si O Si Si Si O Si O Si O O O O O Hf O O O Hf O Hf O O O O O O O Hf O O O Hf Hf O O O O Hf O O O O O O Hf Hf O Hf O Hf O O Hf O O Hf Hf O O Hf O Hf O Hf O Hf O Hf O O Hf O Hf O O Hf O O O O O O O Hf Hf Te O O Ga O O O Ga Ga Ga O O O O O O Te O Ga O Ga", "tags": "101011000000111100101101001100010011001110100001010111001011010010110110211222221212112212212221212111111112222111222112211211122212121221211211111111111111111111111", "positions_angstrom": [[9.872, 6.645, 9.998], [6.463, 9.793, 5.343], [1.414, 7.623, 17.923], [7.145, 3.904, 5.724], [6.9, 6.699, 14.473], [9.355, 0.692, 9.145], [5.062, 9.721, 6.181], [4.737, 3.018, 6.267], [2.286, 0.317, 6.26], [1.471, 7.931, 7.53], [6.609, 5.971, 8.616], [3.157, 4.156, 7.997], [10.424, 8.97, 14.523], [8.682, 5.821, 10.699], [1.358, 8.071, 9.118], [3.976, 2.444, 20.04], [5.326, 6.929, 8.242], [5.747, 4.28, 6.459], [1.38, 8.297, 14.533], [3.699, 2.698, 7.457], [0.948, 7.024, 10.281], [5.007, 3.386, 11.196], [3.79, 0.089, 5.625], [5.515, 7.127, 15.295], [8.681, 3.822, 6.292], [6.807, 9.943, 8.61], [9.785, 9.967, 10.074], [4.144, 1.036, 11.134], [4.597, 8.189, 6.071], [6.177, 4.528, 8.009], [0.676, 4.201, 8.636], [4.099, 2.393, 10.26], [8.748, 3.639, 7.912], [8.982, 10.395, 5.404], [8.484, 6.242, 12.273], [7.142, 5.944, 10.128], [1.889, 9.407, 6.972], [8.011, 6.479, 7.895], [9.908, 2.074, 9.782], [7.697, 0.738, 9.047], [2.14, 4.359, 9.282], [4.516, 2.015, 8.676], [5.826, 2.289, 13.544], [9.978, 0.842, 7.62], [9.97, 1.032, 6.004], [5.452, 10.163, 7.72], [8.366, 7.775, 5.581], [2.631, 3.131, 10.24], [2.732, 6.909, 7.277], [0.942, 7.807, 11.666], [0.962, 0.732, 5.396], [4.152, 8.965, 11.273], [6.322, 9.96, 12.506], [3.321, 10.279, 11.75], [9.45, 2.54, 5.645], [2.49, 1.681, 7.134], [6.104, 7.397, 12.044], [7.912, 9.303, 5.922], [5.786, 8.871, 11.432], [6.453, 9.086, 9.954], [9.066, 6.73, 6.636], [6.958, 6.305, 12.853], [4.341, 6.862, 6.932], [4.889, 5.607, 6.027], [5.303, 3.638, 12.788], [9.337, 5.275, 5.954], [9.763, 3.553, 9.178], [3.63, 10.331, 13.437], [0.046, 7.358, 6.966], [1.997, 5.745, 10.135], [9.129, 4.296, 10.476], [7.828, 9.237, 7.556], [9.565, 9.402, 22.117], [9.369, 6.021, 19.924], [0.068, 2.616, 16.147], [0.178, 0.653, 21.838], [6.896, 7.652, 23.208], [5.745, 2.402, 23.647], [4.306, 2.401, 22.128], [2.937, 9.394, 23.59], [7.336, 6.519, 17.591], [0.493, 5.903, 23.653], [1.324, 4.164, 17.995], [5.746, 5.906, 23.647], [3.861, 4.354, 17.757], [8.985, 2.329, 19.911], [6.897, 4.153, 23.213], [2.936, 5.897, 23.601], [4.082, 9.45, 19.927], [0.178, 4.151, 21.841], [9.562, 2.403, 22.12], [2.818, 7.657, 19.512], [2.9, 0.651, 21.642], [5.425, 4.151, 21.831], [2.937, 2.393, 23.606], [4.371, 7.575, 18.176], [9.564, 5.903, 22.116], [3.256, 2.347, 15.727], [0.493, 2.4, 23.657], [10.465, 10.002, 15.9], [6.802, 1.003, 17.902], [4.173, 0.698, 18.001], [10.082, 9.869, 13.247], [3.52, 4.265, 15.635], [0.232, 5.9, 18.346], [5.683, 0.415, 15.55], [0.319, 9.37, 18.146], [5.427, 7.649, 21.822], [4.308, 5.899, 22.127], [2.903, 7.639, 21.642], [8.184, 2.406, 23.585], [7.961, 7.568, 19.399], [9.336, 9.418, 19.856], [1.611, 5.918, 19.795], [1.645, 7.648, 23.227], [1.644, 4.148, 23.233], [8.153, 4.152, 21.628], [9.417, 7.796, 17.854], [5.411, 5.634, 18.25], [8.153, 0.657, 21.628], [6.894, 0.653, 23.211], [9.396, 4.162, 18.231], [2.867, 0.734, 19.579], [8.184, 9.403, 23.578], [2.793, 4.112, 19.513], [1.44, 2.392, 19.869], [8.046, 0.466, 19.447], [2.901, 4.14, 21.649], [0.494, 9.4, 23.654], [4.31, 9.399, 22.119], [6.755, 6.016, 19.887], [1.646, 0.649, 23.229], [1.586, 9.457, 19.655], [0.181, 7.653, 21.833], [7.948, 4.323, 19.557], [5.745, 9.402, 23.641], [8.185, 5.906, 23.58], [1.513, 0.804, 17.807], [8.155, 7.65, 21.626], [6.82, 9.244, 19.061], [6.471, 3.867, 18.394], [5.423, 0.653, 21.826], [0.124, 2.535, 18.428], [5.141, 9.385, 17.745], [10.39, 4.257, 15.094], [8.03, 1.924, 15.532], [1.807, 10.49, 11.445], [2.954, 0.818, 16.57], [6.453, 4.779, 12.798], [4.286, 7.518, 14.359], [4.104, 5.776, 19.955], [8.434, 7.112, 16.231], [5.436, 0.519, 13.646], [3.083, 8.844, 14.583], [1.65, 4.807, 15.177], [3.355, 9.566, 16.265], [4.124, 4.208, 13.76], [9.205, 7.977, 14.892], [6.025, 8.346, 16.239], [5.076, 5.752, 16.107], [6.312, 2.008, 16.366], [9.85, 5.644, 16.237], [0.267, 9.54, 11.554], [9.471, 0.704, 17.952], [9.491, 1.015, 16.044]]}, "structure_after_r2SCAN": {"cell_angstrom": [10.5, 10.5, 29.0], "elements": "O O O O O Si Si O Si Si Si O Si Si O O O Si O Si Si O O Si Si Si O O O O O Si O O O O O O O O Si O O O Si O O O O O O O O Si O O O Si Si O Si Si Si O Si O Si O O O O O Hf O O O Hf O Hf O O O O O O O Hf O O O Hf Hf O O O O Hf O O O O O O Hf Hf O Hf O Hf O O Hf O O Hf Hf O O Hf O Hf O Hf O Hf O Hf O O Hf O Hf O O Hf O O O O O O O Hf Hf Te O O Ga O O O Ga Ga Ga O O O O O O Te O Ga O Ga", "tags": "101011000000111100101101001100010011001110100001010111001011010010110110211222221212112212212221212111111112222111222112211211122212121221211211111111111111111111111", "positions_angstrom": [[9.914, 6.664, 9.973], [6.463, 9.793, 5.343], [1.264, 7.914, 17.453], [7.145, 3.904, 5.724], [6.808, 6.815, 14.276], [9.297, 0.711, 9.097], [5.062, 9.721, 6.181], [4.737, 3.018, 6.267], [2.286, 0.317, 6.26], [1.471, 7.931, 7.53], [6.609, 5.971, 8.616], [3.157, 4.156, 7.997], [10.278, 9.2, 14.218], [8.728, 5.836, 10.653], [1.387, 8.09, 9.114], [3.828, 2.736, 19.578], [5.326, 6.929, 8.242], [5.747, 4.28, 6.459], [1.16, 8.392, 14.368], [3.699, 2.698, 7.457], [0.988, 7.041, 10.268], [5.064, 3.494, 11.029], [3.79, 0.089, 5.625], [5.346, 7.328, 14.944], [8.681, 3.822, 6.292], [6.807, 9.943, 8.61], [9.686, 9.918, 9.939], [4.202, 1.121, 11.134], [4.597, 8.189, 6.071], [6.177, 4.528, 8.009], [0.676, 4.201, 8.636], [4.116, 2.446, 10.215], [8.748, 3.639, 7.912], [8.982, 10.395, 5.404], [8.506, 6.298, 12.219], [7.179, 5.91, 10.116], [1.889, 9.407, 6.972], [8.011, 6.479, 7.895], [9.875, 2.064, 9.784], [7.645, 0.786, 9.007], [2.141, 4.366, 9.274], [4.516, 2.015, 8.676], [5.658, 2.351, 13.406], [9.978, 0.842, 7.62], [9.97, 1.032, 6.004], [5.452, 10.163, 7.72], [8.366, 7.775, 5.581], [2.631, 3.146, 10.248], [2.732, 6.909, 7.277], [0.976, 7.875, 11.626], [0.962, 0.732, 5.396], [4.134, 9.022, 11.092], [6.229, 9.902, 12.501], [3.29, 10.334, 11.534], [9.45, 2.54, 5.645], [2.49, 1.681, 7.134], [6.021, 7.354, 11.886], [7.912, 9.303, 5.922], [5.742, 8.865, 11.357], [6.507, 9.08, 9.943], [9.066, 6.73, 6.636], [6.944, 6.326, 12.69], [4.341, 6.862, 6.932], [4.889, 5.607, 6.027], [5.29, 3.735, 12.623], [9.337, 5.275, 5.954], [9.768, 3.544, 9.17], [3.46, 10.4, 13.224], [0.046, 7.358, 6.966], [2.011, 5.749, 10.135], [9.196, 4.309, 10.494], [7.828, 9.237, 7.556], [9.413, 9.703, 21.634], [9.234, 6.315, 19.442], [-0.13, 2.89, 15.641], [0.026, 0.953, 21.355], [6.745, 7.952, 22.725], [5.593, 2.703, 23.165], [4.154, 2.701, 21.645], [2.785, 9.694, 23.107], [7.197, 6.763, 17.182], [0.341, 6.203, 23.17], [1.189, 4.459, 17.467], [5.594, 6.206, 23.165], [3.729, 4.567, 17.347], [8.876, 2.643, 19.442], [6.746, 4.453, 22.73], [2.784, 6.197, 23.118], [3.947, 9.758, 19.444], [0.027, 4.451, 21.358], [9.41, 2.703, 21.637], [2.652, 7.95, 19.026], [2.748, 0.951, 21.16], [5.274, 4.451, 21.349], [2.785, 2.693, 23.124], [4.218, 7.852, 17.742], [9.412, 6.203, 21.633], [3.062, 2.59, 15.292], [0.342, 2.7, 23.174], [10.324, 10.284, 15.533], [6.646, 1.445, 17.598], [4.02, 1.023, 17.54], [10.136, 10.135, 12.936], [3.306, 4.502, 15.267], [0.078, 6.195, 17.836], [5.528, 0.591, 15.376], [0.146, 9.649, 17.7], [5.275, 7.949, 21.339], [4.156, 6.199, 21.644], [2.751, 7.939, 21.159], [8.032, 2.706, 23.102], [7.812, 7.853, 18.923], [9.204, 9.698, 19.392], [1.447, 6.201, 19.294], [1.494, 7.948, 22.744], [1.492, 4.448, 22.75], [8.001, 4.453, 21.146], [9.272, 8.056, 17.38], [5.257, 5.901, 17.843], [8.001, 0.957, 21.145], [6.742, 0.953, 22.728], [9.257, 4.467, 17.726], [2.715, 1.039, 19.097], [8.033, 9.703, 23.095], [2.617, 4.397, 19.043], [1.287, 2.705, 19.378], [7.905, 0.768, 18.989], [2.749, 4.44, 21.166], [0.342, 9.7, 23.172], [4.158, 9.699, 21.636], [6.606, 6.304, 19.461], [1.494, 0.949, 22.746], [1.453, 9.749, 19.182], [0.029, 7.953, 21.35], [7.823, 4.627, 19.068], [5.594, 9.703, 23.158], [8.033, 6.207, 23.097], [1.349, 1.105, 17.356], [8.003, 7.951, 21.143], [6.704, 9.545, 18.556], [6.338, 4.162, 17.935], [5.272, 0.953, 21.343], [-0.022, 2.837, 17.923], [4.983, 9.684, 17.302], [10.213, 4.513, 14.54], [7.815, 2.158, 15.152], [1.83, 10.543, 11.036], [2.78, 1.052, 16.119], [6.536, 4.769, 12.724], [4.124, 7.677, 13.982], [3.939, 6.06, 19.502], [8.235, 7.32, 15.753], [5.28, 0.567, 13.467], [2.865, 8.924, 14.323], [1.471, 5.035, 14.656], [3.155, 9.772, 15.942], [4.095, 4.419, 13.472], [8.945, 8.353, 14.497], [5.844, 8.577, 15.828], [4.882, 5.98, 15.751], [6.121, 2.296, 15.996], [9.672, 5.899, 15.682], [0.306, 9.599, 11.31], [9.306, 0.994, 17.5], [9.315, 1.288, 15.6]]}, "run_times": ["melt and quench of 2 cells with the learned potential PET-MAD, 64 runs (165 atoms): 2,039 to 6,008 s each on 4 vCPUs (AMD EPYC, Intel Xeon).", "r²SCAN relaxation, 128 runs (165 atoms): 120 to 684 s each on 16 vCPUs (AMD EPYC, Intel Xeon).", "HSE06 single point, 4 runs (165 atoms): 611 to 783 s each on 16 vCPUs (AMD EPYC)."]}